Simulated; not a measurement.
{"formula": "Sc4Hf3ZrN8", "space_group": "R-3m", "property": "plasma frequency and Fermi velocity", "method": {"name": "r²SCAN", "program": "The DFT code and BoltzTraP2 26.3.1", "known_error": "In our tests on 28 metals, its plasma frequencies missed the measured ones by 13% in the median and were mostly too high, most of all in the magnets Fe and FeSn, at 1.7 and 2.6 times the measured."}, "notes": ["The sums over the Fermi surface are at 300 K, without spin–orbit coupling. The plasma frequency is Drude's, unscreened. All electrons are taken to have one mean free path λ, which isn't calculated. Correlations that make electrons heavier are left out."], "caution": "Some of these results are doubtful; see the notes after them.", "values": {"plasma_frequency_eV": 6.32, "rms_fermi_velocity_1e5_m_per_s": 8.86, "resistivity_times_mean_free_path_1e-16_ohm_m2": 11.3, "lowest_plasma_frequency_eV": 6.21, "highest_plasma_frequency_eV": 6.38, "resistivity_times_mean_free_path_along_best_axis_1e-16_ohm_m2": 11.2, "resistivity_times_mean_free_path_along_worst_axis_1e-16_ohm_m2": 11.5}, "structure": {"cell": {"a": 6.388, "c": 15.654}, "sites": [["Sc", "3a", 0, 0, 0], ["Sc", "9e", 0.5, 0, 0], ["Hf", "9d", 0.5, 0, 0.5], ["Zr", "3b", 0, 0, 0.5], ["N", "6c", 0, 0, 0.2483], ["N", "18h", 0.1651, 0.8349, 0.0844]], "relaxed_in": "r²SCAN", "starting_structure": "a calculated one from the Alexandria database"}, "ground_state": {"method": "r²SCAN", "program": "dft", "energy_above_hull_meV_per_atom": 9, "magnetic_order": "none"}, "notes_on_the_results": {"notes": ["The plasma frequency is 6.38 eV in the ab plane and 6.21 along c, with a root mean square of 6.32. On their own k-mesh, these sums have 0.22 states per eV and atom at the Fermi level.", "The resistivity times λ is 11.2 × 10⁻¹⁶ Ω m² in the ab plane and 11.5 along c, with a harmonic mean of 11.3.", "A check of the slopes at some points suggests that the interpolation makes the plasma frequency about 3% too low."]}, "run_times": {"this_property": ["r²SCAN single point with band energies, 27 runs (16 atoms, 6×6×6 k-mesh): from 11 s (bands at 146 k-points) to 50 s (bands at 1,329 k-points) on 16 vCPUs (AMD EPYC), summing to 16 min.", "BoltzTraP2, band interpolation and Boltzmann transport, 5 runs (16 atoms): from 11 s (4 bands, 49 irreducible k-points) to 56 s (5 bands, 2,255 irreducible k-points) on 4 vCPUs (AMD EPYC), summing to 1.9 min.", "BoltzTraP2, band interpolation and Boltzmann transport, 2 runs (16 atoms, 5 bands): 3.0 min (6,644 irreducible k-points) and 16 min (13,888 irreducible k-points) on 32 vCPUs (AMD EPYC).", "Together these used 15 vCPU-hours."]}}